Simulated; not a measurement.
{"formula": "VP5O15", "space_group": "P2_1/m", "property": "orbital make-up of the electronic states", "method": {"name": "r²SCAN+rVV10, with Löwdin's projections of the states", "program": "our DFT code", "known_error": "In our tests on 61 crystals, our DFT code and VASP agreed within 0.05 eV on a centre and 1 point on a share nine times in ten, but another choice of orbitals often changes a share by 10 to 60% of itself, and typically moves a centre by 0.1 eV, or by 0.3 for an early metal's d and 0.7 for a metal's p."}, "notes": ["Our DFT code projects the states on free atoms' orbitals, made orthogonal by Löwdin's method, and our own script averages over energy, so counts and shares are approximate.", "A shell's centre is the mean energy of the middle 80% of its filled states, over all its element's atoms, and its marks are the means around their 10% and 90% points. Its count includes its share of the bonds, so a formally empty shell has one too.", "Energies are from the Fermi level, and states are counted down to −12 eV. A shell may have gaps between its marks, so its centre is a mean and needn't be a level. Weight in a distant band can pull a mark far out, and the centre too.", "Densities of states are of both spins, and are converged to about 5%, except beside narrow peaks and in dips. Those at the Fermi level are averaged over about 0.1 eV, so beside a steep edge they take in its tail.", "The rest of the states lies in shells that aren't named, such as most elements' outer s, or in no orbital, as between the atoms. Most metals' empty p shells aren't projected on, so their neighbours' counts and shares take in part of that weight.", "The remaining notes are on the crystal's structure and ground state.", "Without a U, r²SCAN+rVV10 can turn an insulating oxide or halide with moments into a metal.", "r²SCAN+rVV10 can give a metal moments that are too large, or that the real one lacks, and can choose the wrong order."], "caution": "Some of these results are doubtful; see the notes after them.", "structure": {"cell": {"a": 5.06, "b": 13.468, "c": 8.598, "beta": 102.86}, "sites": [["V", "2a", 0, 0, 0], ["P", "2e", -0.035, 0.25, 0.5163], ["P", "4f", 0.1606, 0.5739, 0.679], ["P", "4f", 0.5017, 0.6408, 0.9843], ["O", "2e", 0.1566, 0.25, 0.676], ["O", "2e", 0.5566, 0.25, 0.9654], ["O", "2e", 0.678, 0.25, 0.535], ["O", "4f", -0.0088, 0.5315, 0.7928], ["O", "4f", 0.027, 0.1607, 0.4082], ["O", "4f", 0.1986, 0.1229, 0.9783], ["O", "4f", 0.2815, 0.5064, 0.5841], ["O", "4f", 0.3379, 0.5722, 0.0638], ["O", "4f", 0.3912, 0.6399, 0.7987]], "relaxed_in": "r²SCAN+rVV10", "starting_structure": "a calculated one from the Materials Project"}, "values": {"filled_shells": {"V 3d": {"electrons_per_atom": 2.9, "centre_eV": -4.04, "lower_mark_eV": -7.9, "upper_mark_eV": -0.1}, "P 3p": {"electrons_per_atom": 1.0, "centre_eV": -6.48, "lower_mark_eV": -10.2, "upper_mark_eV": -2.3}, "O 2p": {"electrons_per_atom": 4.8, "centre_eV": -4.09, "lower_mark_eV": -7.9, "upper_mark_eV": -1.5}}, "states_at_the_fermi_level_per_eV_per_atom": 0.29, "mean_states_per_eV_per_atom_in_ranges_from_the_fermi_level": {"−1.5 to 0 eV": 0.28, "−0.3 to 0 eV": 0.13, "0 to 0.3 eV": 0.16, "0 to 1.5 eV": 0.096}, "shares_at_the_fermi_level_percent": {"O 2p": 79, "V 3d": 17, "P 3p": 2, "the rest": 2}, "states_at_the_fermi_level_per_eV_per_atom_of_its_element": {"V 3d": 1.04, "P 3p": 0.018, "O 2p": 0.32}}, "ground_state": {"method": "r²SCAN+rVV10", "program": "our DFT code", "energy_above_hull_meV_per_atom": 106, "magnetic_order": "antiferromagnetic", "kind_of_order_is_decided_in_this_method": false}, "notes_on_the_results": {"notes": ["What a shell has below the lowest energy that is counted, as in the 2s bands of N, O and F, is left out, so its count can be short. That limit may run through a band here, so the marks and centres of P 3p may depend on it.", "Within 1.5 eV of the Fermi level the density of states, per eV and atom and averaged over about 0.1 eV, is highest (0.66) at −1.25 eV. It stays above half of that from −1.68 to −0.98 eV, which reaches beyond those 1.5 eV. Unaveraged, it is under 0.002, as in a gap or a very light band, from about +0.05 to +0.85 eV.", "The remaining notes are on the crystal's structure and ground state.", "The crystal's relaxation moved far from the starting structure.", "The magnetic order is undecided, since the lowest states are too close to rank with confidence.", "The ground state's Fermi level lies about 0.3 eV above a gap of about 0.4 eV, with 4 electrons between them for every 84 atoms, and less than 0.1 eV below a gap of about 0.8 eV, with 4 holes between them for every 84 atoms."]}, "run_times": {"this_property": ["Our DFT code, r²SCAN+rVV10 single point with density of states (84 atoms, 63 k-points, 260-point k-mesh for the density of states, spin-polarised): 20 min on 16 vCPUs (Intel Xeon)."]}}